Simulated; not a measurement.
{"formula": "AlCr2VO6", "space_group": "R3", "property": "orbital make-up of the electronic states", "method": {"name": "r²SCAN+U (U = 1 eV on Cr and 1 eV on V), with Löwdin's projections of the states", "program": "our DFT code", "known_error": "In our tests on eleven compounds of Cr to Ni, VASP's U, which acts on other orbitals than our DFT code's, gave the d states 1 to 9 points more of the valence edge, in one made the lowest empty state another band's, and moved the d states' centre up by up to 0.4 eV and the anion's p down by up to 0.6 in the five where those were compared, while another choice of orbitals often changes a share by 10 to 60% of itself."}, "notes": ["Our DFT code projects the states on free atoms' orbitals, made orthogonal by Löwdin's method, and our own script averages over energy, so counts and shares are approximate.", "A shell's centre is the mean energy of the middle 80% of its filled states, over all its element's atoms, and its marks are the means around their 10% and 90% points. Its count includes its share of the bonds, so a formally empty shell has one too.", "What a shell has below the lowest energy that is counted, as in the 2s bands of N, O and F, is left out, so its count can be short.", "Energies are from the valence-band top, and states are counted down to −12 eV. A shell may have gaps between its marks, so its centre is a mean and needn't be a level. Weight in a distant band can pull a mark far out, and the centre too.", "The U lowers the filled states of the shell that it acts on and raises the empty ones, so these figures depend on its size.", "The shares of the highest filled and the lowest empty state are means over any states that are degenerate with them. Those within 0.3 eV can differ, since a flatter band nearby can outweigh that state.", "The rest of the states lies in shells that aren't named, such as most elements' outer s, or in no orbital, as between the atoms. Most metals' empty p shells aren't projected on, so their neighbours' counts and shares take in part of that weight.", "The remaining notes are on the crystal's structure and ground state.", "In our tests on oxides, the gap in r²SCAN with a U missed measured ones by 0.5 eV on average, and was about as often too wide as too narrow.", "r²SCAN+U can choose the wrong magnetic order, or give one to a crystal that really has none."], "caution": "The crystal's structure or ground state is in some doubt; see the notes after the results.", "values": {"filled_shells": {"Al 3p": {"electrons_per_atom": 0.6, "centre_eV": -5.71, "lower_mark_eV": -6.9, "upper_mark_eV": -2.7}, "Cr 3d": {"electrons_per_atom": 4.1, "centre_eV": -2.96, "lower_mark_eV": -6.3, "upper_mark_eV": -1.2}, "V 3d": {"electrons_per_atom": 3.1, "centre_eV": -2.3, "lower_mark_eV": -6.2, "upper_mark_eV": -0.1}, "O 2p": {"electrons_per_atom": 5.1, "centre_eV": -4.45, "lower_mark_eV": -6.7, "upper_mark_eV": -2.3}}, "shares_within_0.3_eV_of_the_valence_band_top_percent": {"V 3d": 70, "O 2p": 20, "Cr 3d": 7, "Al 3p": 1, "the rest": 2}, "shares_within_0.3_eV_of_the_conduction_band_bottom_percent": {"V 3d": 79, "O 2p": 10, "Cr 3d": 9, "the rest": 2}, "shares_of_the_highest_filled_state_percent": {"V 3d": 69, "O 2p": 24, "Cr 3d": 6, "the rest": 2}, "shares_of_the_lowest_empty_state_percent": {"V 3d": 76, "Cr 3d": 12, "O 2p": 10, "the rest": 2}, "other_spins_edge_below_the_valence_band_top_eV": 1.07, "other_spins_edge_above_the_conduction_band_bottom_eV": 0.73, "top_and_bottom_have_opposite_spins": false}, "structure": {"cell": {"a": 4.936, "c": 13.55}, "sites": [["Al", "3a", 0, 0, 0], ["Cr", "3a", 0, 0, 0.1987], ["Cr", "3a", 0, 0, 0.6984], ["V", "3a", 0, 0, 0.4999], ["O", "9b", -0.0002, 0.7016, 0.0981], ["O", "9b", 0.0133, 0.3603, 0.2693]], "relaxed_in": "r²SCAN+U (U = 1 eV on Cr and 1 eV on V)", "starting_structure": "a calculated one from the Alexandria database"}, "ground_state": {"method": "r²SCAN+U", "program": "our DFT code", "energy_above_hull_meV_per_atom": 17, "magnetic_order": "ferrimagnetic", "kind_of_order_is_decided_in_this_method": false}, "notes_on_the_results": {"notes": ["The remaining notes are on the crystal's structure and ground state.", "The magnetic order is undecided, since the lowest states are too close to rank with confidence.", "The gap depends on the order: in r²SCAN+U and on the same k-points, another state, with opposed spins and no net moment, has a gap that is 0.08 eV narrower.", "The electrons with a U may settle in several states, and this is the lowest that a search found in this cell."]}, "run_times": {"this_property": ["Our DFT code, r²SCAN+U single point with density of states (10 atoms, 6×6×6 k-mesh, 14×14×14 k-mesh for the density of states, spin-polarised): 48 s on 16 vCPUs (AMD EPYC)."]}}